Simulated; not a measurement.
{"formula": "ScNiIrSi2", "space_group": "I-4m2", "property": "Bader charges", "method": {"name": "r²SCAN, with Bader's analysis of the density", "program": "our DFT code", "known_error": "In our tests on over 100 crystals, our DFT code's and VASP's mean charges of an element differed by 0.01 e in the median, and by about 0.3 e at most, in perchlorates, where our DFT code's match a calculation with all the electrons."}, "notes": ["A Bader charge is not an oxidation state: in a salt it's usually smaller, and in an alloy it also counts how the atoms share the space.", "Our own script averages the atoms' charges, and gives any maximum of the density on a bond between two like atoms of a non-metal or metalloid to those atoms.", "Electrons between the atoms, as in an electride, count as an atom's unless the density has a maximum there.", "The values leave out spin–orbit coupling."], "caution": "The crystal's structure or ground state is in some doubt; see the notes after the results.", "structure": {"cell": {"a": 3.856, "c": 9.878}, "sites": [["Sc", "2a", 0, 0, 0], ["Ni", "2c", 0, 0.5, 0.25], ["Ir", "2d", 0, 0.5, 0.75], ["Si", "4e", 0, 0, 0.383]], "relaxed_in": "r²SCAN", "starting_structure": "a calculated one from the Open Quantum Materials Database"}, "values": {"mean_charges_e": {"Sc": 1.64, "Ni": -0.29, "Ir": -2.16, "Si": 0.41}, "mean_basin_volumes_Å3": {"Sc": 11.1, "Ni": 12.7, "Ir": 23.0, "Si": 13.3}}, "ground_state": {"method": "r²SCAN", "program": "our DFT code", "energy_above_hull_meV_per_atom": 33, "magnetic_order": "antiferromagnetic"}, "notes_on_the_results": {"notes": ["The remaining notes are on the crystal's structure and ground state.", "DFT often gives a metal weak moments that the real one lacks, so this one's may not be real."]}, "run_times": {"this_property": ["Our DFT code, r²SCAN single point with Bader charges (10 atoms, 600 k-points, spin-polarised): 33 s on 16 vCPUs (AMD EPYC)."]}}